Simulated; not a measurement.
{"film": "amorphous In–Ga–Zn oxide (In:Ga:Zn = 10:1:1)", "defect": "one added H", "method": "Plane-wave PAW DFT in VASP 6.6.1, with the potentials In_d, Ga_d_GW, Zn, O and H, at 450 eV, in a periodic amorphous cell of about 72 metal atoms, made self-consistent at the one k-point (¼, ¼, ¼). Each run begins with a rough one in PBEsol, which in a charged cell gives a BRMIX warning, as it starts from neutral atoms. Every run is a single point at a structure that r²SCAN relaxed in our DFT code, in a cell that a learned potential had quenched. A defect's structure is a minimum from a search about one site. It needn't be the lowest there, nor its charge the stable one. The cell has one defect for about 100 O, and a uniform background cancels any charge. Its O are matched to the perfect film's by the least movement, which also names any vacant site, and a distance from the defect is from the nearest of that site and its H. r²SCAN and LAK are meta-GGAs, and HSE06 is a screened hybrid. A quadrupole coupling, as NMR sees it, is C_Q = eQV_zz/h, where V_zz is the largest principal value in size of the electric field gradient at the nucleus, with the atoms at rest and no spin. η is that tensor's asymmetry, from 0 to 1, and near 1 the sign of C_Q means little. Q is 2.85783 for ²H, −25.58 for ¹⁷O, 772 for ¹¹⁵In, 107 for ⁷¹Ga and 122 for ⁶⁷Zn, in mb (Pyykkö, Mol. Phys. 116, 1328, 2018), the last good to 8%. The cores are frozen, so their polarisation is left out. The atoms described are any H, any hydroxyl's O, the nearest metal to any H on metal and, where electrons are trapped, the nearby metal or pair of metals whose spheres gain most s electrons in r²SCAN. Beside an H, those must also match the metals that hold the electrons in our DFT code. If that leaves no O or no metal, the most changed one is added, which is that within 4 Å whose 1s level the defect moves most, up or down. In, Ga and Zn count as bonded to O within 2.65, 2.35 and 2.5 Å, and to H within 2.45, 2.2 and 2.25, and H to O within 1.3.", "film's_making": "The film is modelled by 7 cubic, periodic and stoichiometric cells of 177 atoms, with no surface and no hydrogen of their own. A learned potential cooled each from a melt, at 30 K/ps from 1,900 to 700 K, at no pressure. Most compositions were cooled more slowly, but those like this one then tend to crystallise. 1 more of this film's cells was dropped for beginning to crystallise. r²SCAN relaxed the cells to zero pressure, though a cube keeps a shear stress of about 1 GPa, and aged them: it put a vacancy (neutral, and +2) or a proton at each O, or a hydride beside each metal atom, relaxed, undid that and relaxed again, and kept any form that was over 0.04 eV lower with no O–O or metal–metal bond. A wider search can still find lower ones. A sputtered or ALD film isn't made so, and its structure may differ.", "known_errors": "Against PySCF's r²SCAN with all electrons in 11 small molecules, the gradients at In, Ga and Zn were on average 10 to 12% too small with the usual potentials, and 2 to 4% with semicore ones, which free the next s and p shells. With either they were about 4% too small at O, and 3% too large at H. In four cells of amorphous InGaZnO₄, semicore potentials raised In's by 10%, Ga's by 9% and Zn's by 4%. No value here is corrected for that. In five defects' cells with the usual potentials, a cutoff of 600 eV or four k-points moved an element's in r²SCAN by under 1% on average. No larger cell was tried, and no second code has repeated a film.", "lab_check": "Against seven measured couplings of Zn, Ga and O in crystalline oxides and hydroxides, r²SCAN's median miss was 20%, which misses our bar of 15%, LAK's 20% and HSE06's 18%. r²SCAN's were 20 to 26% too small at three Ga, 43% at the one Zn, and up to 17% too large at three O. With semicore potentials, which we tried afterwards, its median miss was 18%. We found none at In or H, or in a film.", "series": "Quadrupole couplings: added H atoms in amorphous In–Ga–Zn oxide (In:Ga:Zn = 10:1:1)", "cell": {"name": "cell 7, site 153", "atoms_with_no_defect": "In60 Ga6 Zn6 O105", "side_Å": 13.43, "film's_density_g/cm³": 6.57}, "charge": "+1", "hydrogen_is": "a hydroxyl", "atoms_within_4_Å_of_the_defect_or_described_below,_by_their_numbers_in_this_cell,_xyz_in_Å": "H 177: 0.00 0.00 0.00; O 148: 0.23 -0.66 -0.67; O 159: -0.07 2.31 -1.15; O 86: -2.04 1.37 0.85; In 4: 1.69 -2.08 0.38; In 22: -1.33 -2.07 -1.18; In 42: -0.12 0.81 -2.61; O 145: 2.69 -0.26 0.57; O 153: 0.35 -0.30 2.72; O 139: 1.28 2.40 1.16; O 99: -1.91 -0.27 -2.36; In 47: -0.66 2.93 1.03; In 59: 2.14 0.77 2.23; In 11: -3.10 0.56 -0.72; O 81: -2.95 -1.58 -0.01; O 78: 0.23 -3.40 -0.63; O 92: 1.95 1.06 -2.67; In 21: 3.34 0.07 -1.39; O 175: 0.72 -2.94 2.04; Ga 64: -0.47 -1.91 3.09; In 45: 1.95 3.13 -1.49", "about_this_form": ["This form is a minimum in r²SCAN, but not in HSE06. Relaxing it in HSE06 in our DFT code led to another structure, with a move of 0.6 Å. All values here, HSE06's included, are at r²SCAN's structure."], "nuclei": [{"nucleus": "²H of atom 177", "is": "a hydroxyl's H", "neighbours_(and_how_many_O_each_metal_has)": "nearest O at 0.972 and 2.58 Å; its O has In at 2.16 Å (5 O), In at 2.29 Å (6 O), In at 2.46 Å (6 O)", "C_Q_MHz": {"r²SCAN": 0.285, "LAK": 0.286, "HSE06": 0.286}, "η": {"r²SCAN": 0.02, "LAK": 0.02, "HSE06": 0.02}}, {"nucleus": "¹⁷O of atom 148", "is": "a hydroxyl's O", "neighbours_(and_how_many_O_each_metal_has)": "In at 2.16 Å (5 O), In at 2.29 Å (6 O), In at 2.46 Å (6 O); H at 0.972 Å", "from_the_defect_Å": 0.97, "in_the_perfect_film": "In at 2.07 Å (5 O), In at 2.12 Å (6 O), In at 2.14 Å (6 O)", "moved_from_there_Å": 0.4, "in_the_perfect_film_in_r²SCAN": {"C_Q_MHz": 4.54, "η": 0.32}, "C_Q_MHz": {"r²SCAN": -6.44, "LAK": -6.76, "HSE06": -6.38}, "η": {"r²SCAN": 0.11, "LAK": 0.1, "HSE06": 0.11}}, {"nucleus": "¹¹⁵In of atom 22", "is": "the most changed metal within 4 Å", "neighbours": "O at 2.06, 2.09, 2.13, 2.16 and 2.23 Å; nearest metal In at 3.20 Å", "from_the_defect_Å": 2.72, "in_the_perfect_film": "O at 2.07, 2.09, 2.11, 2.14 and 2.27 Å; nearest metal In at 3.20 Å", "moved_from_there_Å": 0.09, "in_the_perfect_film_in_r²SCAN": {"C_Q_MHz": 162, "η": 0.51}, "C_Q_MHz": {"r²SCAN": -190, "LAK": -189, "HSE06": -203}, "η": {"r²SCAN": 0.98, "LAK": 0.97, "HSE06": 0.96}}], "other_atoms_within_4_Å": {"columns": "the atom (and its neighbours), its distance from the defect in Å, C_Q in MHz in the perfect film in r²SCAN, the same here in r²SCAN, LAK and HSE06, and η here in r²SCAN", "rows": ["O 159 (In4) 2.58 2.32 2.29 2.16 2.38 0.26", "O 86 (In3) 2.60 4.64 -4.22 -3.94 4.48 0.99", "In 4 (6 O) 2.71 228 -224 -221 -236 0.71", "In 42 (6 O) 2.74 183 306 305 319 0.32", "O 145 (In3) 2.76 4.06 4.53 4.16 4.79 0.67", "O 153 (InGaZn) 2.76 -4.38 -4.25 -3.95 -4.51 0.85", "O 139 (In3) 2.96 -2.08 -1.91 -1.69 -2.10 0.70", "O 99 (In4) 3.05 -2.76 2.41 2.18 2.54 0.87", "In 47 (6 O) 3.17 -339 310 308 326 0.95", "In 59 (6 O) 3.19 -101 -104 -104 -109 0.42", "In 11 (5 O) 3.24 206 251 248 263 0.77", "O 81 (In3Ga) 3.34 -2.74 -2.81 -2.60 -2.98 0.17", "O 78 (In4) 3.47 2.20 2.06 1.90 2.16 0.18", "O 92 (In4) 3.48 2.39 2.53 2.36 2.66 0.45", "In 21 (6 O) 3.62 -191 -165 -164 -175 0.74", "O 175 (In2Ga) 3.65 4.08 3.94 3.62 4.20 0.35", "Ga 64 (5 O) 3.66 16.0 -15.5 -15.6 -16.3 0.95", "In 45 (6 O) 3.97 211 218 215 228 0.85"]}, "run_times": ["r²SCAN ground state, with core levels and field gradients, in VASP, 2 runs (177 to 178 atoms): 701 to 959 s each on 16 vCPUs (AMD EPYC).", "LAK ground state, with core levels and field gradients, in VASP (178 atoms): 766 s on 16 vCPUs (AMD EPYC).", "HSE06 ground state, with core levels and field gradients, in VASP (178 atoms): 4,070 s on 16 vCPUs (Intel Xeon)."]}